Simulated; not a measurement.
{"formula": "TbVO4", "space_group": "I4_1/amd", "property": "the elastic constants, and the bulk, shear and Young's moduli", "method": {"name": "small strains, starting from the crystal as relaxed in r²SCAN", "program": "our DFT code", "run_in": "r²SCAN", "as_run": ["Our DFT code strained the relaxed crystal, in r²SCAN."], "in_general": "The cell is strained slightly along each independent direction, its atoms are relaxed, and the elastic constants are read from the stresses, in the ground state's own method and magnetic order. The moduli are Hill's means for a dense polycrystal at 0 K. They say how a perfect crystal gives at first, and nothing of when it yields or breaks. Our DFT code, VASP or ABINIT gives the forces and stresses, and our own scripts fit the constants to them. Outside our DFT code they also relax the atoms, and they correct VASP's stress for its cutoff.", "caveats": ["Our PAW files hold the 4f electrons of Tb in the core, as those of a trivalent ion, so its 4f moments and levels are left out unless a method treats that shell by name."]}, "notes": ["Our DFT code strained the relaxed crystal, in r²SCAN."], "caution": "Some of these results are doubtful; see the notes after them.", "values": {"bulk_modulus_in_GPa": 143, "shear_modulus_in_GPa": 53, "Young's_modulus_in_GPa": 141}, "structure": {"origin_choice": 2, "cell": {"a": 7.157, "c": 6.291}, "sites": [["Tb", "4a", 0, 0.75, 0.125], ["V", "4b", 0, 0.25, 0.375], ["O", "16h", 0, 0.0667, 0.2015]], "relaxed_in": "r²SCAN", "starting_structure": "a measured one from the Crystallography Open Database"}, "notes_on_the_results": {"notes": ["Elastic constants in GPa (atoms relaxed under strains of about 1%, x along a and y in the plane of a and b): C₁₁ = 260, C₁₂ = 48.9, C₁₃ = 89.2, C₃₃ = 328, C₄₄ = 48.8, C₆₆ = 16.8.", "A polycrystal, by Hill's mean: bulk modulus 143 GPa, shear modulus 52.9 GPa, Young's modulus 141 GPa, Poisson's ratio 0.33. The crystal is so anisotropic that the mean is only a rough guide, since Reuss's and Voigt's bounds put the shear modulus between 41.6 and 64.2 GPa."]}, "run_times": {"this_calculation": ["Our DFT code, r²SCAN relaxation in a fixed cell for the elastic constants, 4 runs (12 atoms, 5×5×5 k-mesh): from 17 s (4 steps) to 34 s (5 steps) on 4 vCPUs (Intel Xeon), summing to 97 s."]}}